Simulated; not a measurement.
{"property": "core-level binding energies and their shifts (XPS)", "surface": "bare TiN(100)", "species": "What this step leaves on the surface.", "step": "Dissociative adsorption, on bare TiN(100): BH₃ monomer dissociates at its bond to H", "equation": "BH₃ → BH₂* + H*", "notation": "A star marks what is bound to the surface. BH₃ arrives as a monomer. Such compounds can form dimers or chains, and the energies leave out what it takes to part those.", "molecules": ["BH₃, borane"], "structure_from": "r²SCAN+rVV10 in our DFT code relaxed it, after a search with a learned potential. In that functional the step's energy is -1.39 eV, where a negative one is downhill. That doesn't show that the step occurs, and the product may have lower forms.", "series": ["Core levels after a step on several surfaces: BH₃ monomer dissociates at its bond to H, changing the surface", "Core levels after a step on bare TiN(100): BL₃ dissociates at its bond to L, changing the ligand L"], "slab": "The slab was cut from the bulk crystal, with 4 atomic layers. The lowest 2 are held at the bulk's places. Here its cell has 52 Ti, 52 N, B and 3 H in all, on 1.16 nm², which makes 0.86 of the added species per nm².", "definition": "A binding energy is the energy that takes one electron out of that atom's core shell, with the other electrons relaxed and the nuclei held, as in the main line of an X-ray photoelectron spectrum (XPS). It counts from the Fermi level. For a shift from a gas, the clean face's work function is added. A shift is this line less the other, so that a positive one is a higher binding energy. Its initial-state part is the change in the depth of the shell's Kohn–Sham level without a hole, and its final-state part is the rest, which is negative where the hole is better screened. Satellites, multiplets and vibrations are left out.", "method": "Plane-wave PAW DFT in VASP 6.6.1, in r²SCAN, RPBE and PBEsol, all on that one structure, with a cutoff of 450 eV, real-space projectors, Gaussian smearing of 0.15 eV, a Γ-centred 3×3 mesh, and the Coulomb kernel cut off across the vacuum. The PAW files are Ti_sv, N_GW, B and H. Each energy is the difference of two self-consistent total energies, with and without the hole (ΔSCF). The hole is spherical and has no spin, and the rest of the core is frozen. The runs have no spin. The electron goes to the Fermi level. Our own classical correction, for a charge and its mirror image with the calculated dipole, takes out the repulsion of the hole's periodic images. Charges are Bader's, from critic2, and count the hole's own. They're only a rough guide to a shift, since a hole makes its atom's basin swell, and the border between two atoms of one element moves easily. So a species' gain of Bader electrons overstates what the hole draws from the slab, most of all where its atom is bonded to the surface. A bond here is a distance within about 0.4 Å of the sum of two covalent radii.", "scale": "The calculation gives only differences, so each functional is made to match one measured line of each element, which no shift depends on: B 1s at 199.98 eV in BCl3 gas (as given by Beach, 1985); Ti 2p3/2 at 453.8 eV from the Fermi level in titanium (as given by the X-Ray Data Booklet); N 1s at 405.52 eV in NH3 gas (as given by Jana and Herbert, 2023).", "known_errors": "Our lab check was on faces of metals, clean and with atoms or small molecules. r²SCAN missed 19 measured shifts of the substrate's own top atoms by 0.07 eV on average, or 20% of their mean size (RPBE by 0.06 eV and PBEsol by 0.06 eV), and by 0.1 at most, and had the right sign in 15 of the 15 of 0.2 eV or more. It missed 34 binding energies by 0.20 eV on average, or 0.05% (RPBE by 0.26 eV and PBEsol by 0.27 eV), and by 0.7 at most. In a change of those from one species or surface to another it missed by 0.29 eV, or 23% of the changes' mean size. That met our own marks. It had no case like this one, with such a species on this sort of substrate, so these values' errors may be larger. The scale of Ti is set in a metallic crystal, and carries over to other materials less well. On such scales r²SCAN's binding energies of gases were off from measurements by -0.1 to +0.1 eV for Sn, -1.2 to -0.3 eV for Ti, -1.1 to -0.3 eV for Cr, +0.3 to +0.4 eV for Fe and +0.2 to +0.9 eV for Co (at most 0.3%), and no other element was tested. A distance between such a line and another element's has that error too, and shifts between like compounds should be surer. On the molecules by which we chose the PAW files, r²SCAN's shifts differed on average from those of all-electron PySCF, whose whole core relaxes, by 0.10 eV for B (3%; 5 molecules; 0.12 eV in the final-state part alone), 0.09 eV for Ti (3%; 3 molecules; 0.10 eV in the final-state part alone) and 0.04 eV for N (1%; 8 molecules; 0.02 eV in the final-state part alone). In tests on Al, Cu or Ru, a line moved by 0.02 eV on average and 0.07 at most with the holes twice as far apart, at the same coverage (6 holes, in PBEsol); by 0.01 eV on average and 0.02 at most with a finer k-mesh (6 holes, in PBEsol); by 0.04 eV on average and 0.14 at most with a cutoff of 600 eV and exact projectors (6 holes, in r²SCAN). At the top of a tall species the holes' distance moved one by 0.11 eV. No thicker slab of a metal was tested. No shift of a surface species from a free molecule was checked against measurements, and such a one also has the error of the face's vacuum level. The lines are for this coverage, and include the field of the species in the other cells. In three PBEsol tests outside metals, a quarter of the coverage moved a line by 0.14 to 0.37 eV, or 14 to 27% of the species' change to the vacuum level. A line also depends on its structure: bonds 0.02 Å shorter moved one molecule's Hf 4f by 0.22 eV.", "substrate": {"about": "Its own lines are of a hole in a supercell of 128 atoms of the bulk crystal, at the slab's calculated lattice. The scales' crystals have lattices of their own, so even a pure metal's line can differ a little from the one that sets its scale.", "binding_energy_eV": {"Ti 2p3/2": {"r²SCAN": 454.73, "RPBE": 454.75, "PBEsol": 454.76}, "N 1s": {"r²SCAN": 397.22, "RPBE": 397.22, "PBEsol": 397.43}}, "clean_face's_work_function_eV": {"r²SCAN": 2.71, "RPBE": 2.63, "PBEsol": 2.91}, "work_function_with_the_species_in_r²SCAN_eV": 3.52}, "lines": [{"line": "B 1s", "atom": "B1", "which_is": "B in BH2, bonded to 2 H, and to N and Ti of the surface", "atoms_like_it_with_itself": 1, "bond_lengths_ang": {"H": [1.21, 1.24], "surface N": [1.45], "surface Ti": [2.5]}, "height_over_the_clean_face's_outermost_heavy_atom_ang": 1.4, "binding_energy_eV": {"r²SCAN": 188.9, "RPBE": 189.23, "PBEsol": 189.17}, "shifts": [{"from": "free BH3's B bonded to 3 H", "eV": {"r²SCAN": -6.23, "RPBE": -6.37, "PBEsol": -6.11}, "initial-state_part_in_r²SCAN_eV": -0.96, "final-state_part_in_r²SCAN_eV": -5.27}], "in_r²SCAN": {"bader_charge_without_and_with_the_hole_e": [1.57, 0.01], "species'_gain_of_bader_electrons_with_the_hole": 1.35, "correction_for_the_hole's_images_already_included_eV": 0.0}}, {"line": "Ti 2p3/2", "atom": "Ti2", "which_is": "surface Ti bonded to 5 N and H, and to B of the species", "atoms_like_it_with_itself": 1, "bond_lengths_ang": {"N": [2.03, 2.03, 2.12, 2.13, 2.21], "H": [2.12], "species B": [2.5]}, "height_over_the_clean_face's_outermost_heavy_atom_ang": -0.1, "binding_energy_eV": {"r²SCAN": 454.86, "RPBE": 454.86, "PBEsol": 454.86}, "shifts": [{"from": "the substrate's own line", "eV": {"r²SCAN": 0.14, "RPBE": 0.11, "PBEsol": 0.1}, "initial-state_part_in_r²SCAN_eV": 0.26, "final-state_part_in_r²SCAN_eV": -0.12}], "in_r²SCAN": {"bader_charge_without_and_with_the_hole_e": [1.83, 1.45], "correction_for_the_hole's_images_already_included_eV": 0.0}}, {"line": "N 1s", "atom": "N3", "which_is": "surface N bonded to 5 Ti, and to B of the species", "atoms_like_it_with_itself": 1, "bond_lengths_ang": {"Ti": [2.04, 2.18, 2.18, 2.21, 2.21], "species B": [1.45]}, "height_over_the_clean_face's_outermost_heavy_atom_ang": -0.1, "binding_energy_eV": {"r²SCAN": 397.83, "RPBE": 397.79, "PBEsol": 397.98}, "shifts": [{"from": "the substrate's own line", "eV": {"r²SCAN": 0.61, "RPBE": 0.57, "PBEsol": 0.55}, "initial-state_part_in_r²SCAN_eV": 0.33, "final-state_part_in_r²SCAN_eV": 0.28}], "in_r²SCAN": {"bader_charge_without_and_with_the_hole_e": [-2.11, -1.71], "correction_for_the_hole's_images_already_included_eV": 0.0}}, {"line": "Ti 2p3/2", "atom": "Ti4", "which_is": "surface Ti bonded to H and 5 N", "atoms_like_it_with_itself": 1, "bond_lengths_ang": {"H": [1.76], "N": [2.11, 2.12, 2.12, 2.14, 2.23]}, "height_over_the_clean_face's_outermost_heavy_atom_ang": 0.1, "binding_energy_eV": {"r²SCAN": 454.96, "RPBE": 454.9, "PBEsol": 454.84}, "shifts": [{"from": "the substrate's own line", "eV": {"r²SCAN": 0.24, "RPBE": 0.14, "PBEsol": 0.08}, "initial-state_part_in_r²SCAN_eV": 0.16, "final-state_part_in_r²SCAN_eV": 0.08}], "in_r²SCAN": {"bader_charge_without_and_with_the_hole_e": [1.88, 1.49], "correction_for_the_hole's_images_already_included_eV": 0.0}}], "agreement_of_the_functionals": {"shifts_whose_sign_they_agree_on": 3, "shifts_whose_sign_they_disagree_on": 0, "other_shifts_within_0.1_eV_of_zero_in_one_or_more": 1, "their_mean_span": "0.13 eV, or 7% of the shifts' mean size"}, "clean_face's_top_atoms'_binding_energies_in_r²SCAN_eV": ["N bonded to 5 Ti, 0.0 Å deep: 396.83", "Ti bonded to 5 N, 0.2 Å deep: 454.80", "N bonded to 6 Ti, 2.2 Å deep: 397.44", "Ti bonded to 6 N, 2.2 Å deep: 454.55"], "structure": {"about": "In Å, with z along the outward normal. The atoms with lines are numbered, and the rest of the species and the slab's nearest atoms follow.", "cell_ang": [[10.77, 0.0, 0.0], [0.0, 10.77, 0.0], [0.0, 0.0, 19.0]], "atoms": ["B1 0.00 0.00 0.00", "Ti2 0.40 -1.99 -1.46", "N3 -0.02 0.18 -1.43", "Ti4 4.55 -1.09 -1.28", "H 0.25 -1.12 0.46", "H -0.20 0.89 0.79", "H 4.55 -1.10 0.47", "N 0.40 -1.90 -3.49", "N 0.81 -3.98 -1.34", "Ti -0.02 0.16 -3.47", "N 4.95 -3.16 -1.39", "N 2.47 -1.50 -1.40", "N -1.69 -2.33 -1.39", "N 6.62 -0.66 -1.38", "N 4.12 1.01 -1.38", "Ti 2.12 0.58 -1.46", "Ti -2.15 -0.26 -1.47", "Ti -0.45 2.34 -1.50", "N 4.54 -1.08 -3.51", "Ti 0.81 -3.96 -3.52", "Ti -1.68 -2.31 -3.52", "Ti -1.27 -4.41 -1.51", "N 2.06 0.58 -3.49", "N -0.43 2.24 -3.50", "Ti 2.90 -3.56 -1.50", "N -2.10 -0.25 -3.49", "Ti 2.49 -1.48 -3.51", "Ti 7.02 -2.75 -1.51", "N 1.64 2.66 -1.37", "N -2.51 1.83 -1.36"]}, "run_times": ["the ground state of a slab in VASP, in PBEsol and then RPBE and then r²SCAN (108 atoms): 3,358 s on 16 vCPUs (AMD EPYC).", "a core hole of a slab in VASP, in PBEsol and then RPBE and then r²SCAN, 4 runs (108 atoms): 2,882 to 3,225 s each on 16 vCPUs (AMD EPYC, Intel Xeon)."]}